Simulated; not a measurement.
{"material": "SrHfO₃/LaAl₀.₅Y₀.₅O₃ on LaAl₀.₅Y₀.₅O₃(001)", "family": "junctions of perovskite oxides", "design": {"substrate": "LaAl0.5Y0.5O3", "face": "001", "first": "SrHfO3", "second": "LaAl0.5Y0.5O3"}, "junction": "SrHfO₃/LaAl₀.₅Y₀.₅O₃ on LaAl₀.₅Y₀.₅O₃(001)", "structure": "perovskite", "substrate": "LaAl₀.₅Y₀.₅O₃", "face": "(001)", "method": {"program": "dft", "version": "0.2.0 for most permittivities and relaxations of superlattices", "settings": "PAW at 520 eV. Each layer is relaxed in r²SCAN as a strained bulk crystal. Its band edges are those of a dielectric-dependent hybrid, which is PBE0 with its share of exact exchange set once to the inverse of the layer's electronic permittivity in r²SCAN. r²SCAN adds the shifts from a finer k-mesh and from spin–orbit coupling. The potentials at the atoms of an r²SCAN superlattice line up the two layers, whose middles are held while the interfaces relax, and the barriers are the mean of its two interfaces'."}, "check_against_measurements": {"summary": "The barrier for holes was compared with five measured junctions (Schafranek et al., 2011; Treske et al., 2015; Baniecki et al., 2017; Kim et al., 2019; Hoffmann et al., 2026), which are too few for a verdict. Two of the five are photoemission values that their authors think 0.3 and 0.4 eV too small, and two more junctions were left out since laboratories disagree. Its mean error was 0.58 eV in a value, more than the measured values' mean size of 0.34 eV, and 0.43 eV in a change between two junctions, which beats predicting no change (0.73 eV) only through one of the five. Two barriers calculated as 1.1 eV were measured as 0.16 and 0.30 eV, and one calculated as −0.54 eV as 0.15 eV. HSE06, which hadn't been chosen beforehand, did better on the same five, with 0.37 eV in a value and 0.16 eV in a change. The barrier for electrons did worse than predicting no change, with a mean error of 1.2 eV on six junctions, whose values were derived from valence offsets and gaps, or from tunnelling fits that their authors call underestimates (Kim et al., 2017 and 2019; Cho et al., 2021). Alloys and the gaps are unchecked.", "properties": {"barrier for holes": {"bar": "missed, with too few cases, an error in a change of 0.43 eV, against a bar of 0.35 and 0.73 for predicting no change, and an error in a value of 0.58 eV, against a bar of 0.17", "least_change_taken_as_resolved": "0.75 eV"}}, "failed": {"barrier for electrons": "an error in a change of 0.83 eV, against a bar of 0.13 and 0.27 for predicting no change"}}, "warnings": "An alloy is one small ordered cell, the interfaces are undoped, and the atoms don't vibrate. Whether a layer could be grown, or would relax its strain, separate or take another structure, is untested. Each bulk layer keeps a centre of inversion, so a ferroelectric is calculated unpolarised. The superlattice's free planes can polarise. In five junctions with a titanate, barring their moves in the plane changed the r²SCAN line-up by up to 0.05 eV. Relaxed in the DFT code's r²SCAN, eleven alloys' lattice constants lay from 0.1% below to 0.8% above the interpolated ones, so an alloy's strains can be out by that much. Two B cations in equal amounts are in rock-salt order, whose gap may be far from a random alloy's. The layers share an AO plane at one interface and a BO₂ plane at the other, and the barriers are the mean of the two. Those planes leave no charge even where the cations' valences differ, so any electron gas is left out.", "definitions": "The barrier for electrons is the second layer's conduction edge less the first's, and that for holes is the first's valence edge less the second's. Of the four methods, the last is the result, and the only one that the check against measurements speaks of. The substrate only sets the lattice in the plane. Strain is positive under tension, against a lattice that in an alloy is interpolated linearly between calculated ones.", "barriers_from_the_first_layer_into_the_second_eV": {"r²SCAN": {"electrons": 0.504, "holes": -0.282}, "HSE06": {"electrons": 0.739, "holes": -0.308}, "dielectric-dependent hybrid": {"electrons": 0.688, "holes": -0.391}, "that hybrid with spin–orbit coupling": {"electrons": 0.747, "holes": -0.352}}, "calculated_alignment": "staggered (type II)", "layers": [{"material": "SrHfO₃", "is_an_ordered_model_of_an_alloy": false, "strains_along_the_cell_vectors_in_the_plane_percent": [-1.7, -1.7], "principal_strains_in_the_plane_percent": [-1.7, -1.7], "strain_along_the_growth_percent": 1.15, "mean_bonds_A": {"Hf–O": 2.07}, "mean_B_O_B_angles_degrees": {"in the plane": 155.2, "across the plane": 160.5}, "electronic_permittivity_r2scan": 4.09, "share_of_exact_exchange": 0.244, "orbitals_of_the_edges_r2scan": {"valence": {"O 2p": 0.977, "Hf 5p": 0.01, "Hf 4f": 0.01}, "conduction": {"O 2p": 0.024, "Hf 5d": 0.975}}, "gap_eV": {"r²SCAN": 4.648, "HSE06": 5.733, "dielectric-dependent hybrid": 6.423, "that hybrid with spin–orbit coupling": 6.319}, "structure_before_relaxing_A": {"symbols": ["O", "O", "O", "O", "O", "O", "O", "O", "O", "O", "O", "O", "Hf", "Hf", "Hf", "Hf", "Sr", "Sr", "Sr", "Sr"], "cell": [[5.682, 0.0, 0.0], [0.0, 5.682, 0.0], [0.0, 0.0, 8.258299]], "positions": [[1.27845, 1.56255, -0.206461], [4.11945, 1.27845, 0.206461], [1.56255, 4.40355, -0.206461], [4.40355, 4.11945, 0.206461], [0.284095, 0.0, 2.064575], [2.556905, 2.841, 2.064575], [1.27845, 1.56255, 4.335611], [4.11945, 1.27845, 3.922688], [1.56255, 4.40355, 4.335611], [4.40355, 4.11945, 3.922688], [-0.284095, 0.0, 6.193724], [3.125095, 2.841, 6.193724], [0.0, 0.0, 0.0], [2.841, 2.841, 0.0], [0.0, 0.0, 4.129149], [2.841, 2.841, 4.129149], [2.841, 0.0, 2.064575], [0.0, 2.841, 2.064575], [2.841, 0.0, 6.193724], [0.0, 2.841, 6.193724]]}, "structure_after_relaxing_A": {"symbols": ["O", "O", "O", "O", "O", "O", "O", "O", "O", "O", "O", "O", "Hf", "Hf", "Hf", "Hf", "Sr", "Sr", "Sr", "Sr"], "cell": [[5.682, 0.0, 0.0], [0.0, 5.682, 0.0], [0.0, 0.0, 8.268346]], "positions": [[1.17102, 1.670193, 8.002519], [4.01202, 1.170807, 0.265828], [1.66998, 4.511193, 8.002519], [4.51098, 4.011807, 0.265828], [0.346689, 0.077233, 2.067087], [2.494311, 2.918233, 2.067087], [1.17102, 1.670193, 4.400001], [4.01202, 1.170807, 3.868346], [1.66998, 4.511193, 4.400001], [4.51098, 4.011807, 3.868346], [5.335311, -0.077233, 6.20126], [3.187689, 2.763767, 6.20126], [0.0, -0.0, -0.0], [2.841, 2.841, -0.0], [0.0, -0.0, 4.134173], [2.841, 2.841, 4.134173], [2.861758, -0.149202, 2.067087], [-0.020758, 2.691798, 2.067087], [2.820242, 0.149202, 6.20126], [0.020758, 2.990202, 6.20126]]}}, {"material": "LaAl₀.₅Y₀.₅O₃", "is_an_ordered_model_of_an_alloy": true, "strains_along_the_cell_vectors_in_the_plane_percent": [0.0, 0.0], "principal_strains_in_the_plane_percent": [0.0, 0.0], "strain_along_the_growth_percent": 0.64, "mean_bonds_A": {"Al–O": 1.939, "Y–O": 2.225}, "mean_B_O_B_angles_degrees": {"in the plane": 151.0, "across the plane": 149.4}, "electronic_permittivity_r2scan": 4.36, "share_of_exact_exchange": 0.229, "orbitals_of_the_edges_r2scan": {"valence": {"O 2p": 0.945, "La 5p": 0.025, "La 5d": 0.02, "La 4f": 0.007}, "conduction": {"O 2s": 0.015, "O 2p": 0.042, "Al 3p": 0.011, "Y 4d": 0.195, "La 5d": 0.215, "La 4f": 0.52}}, "gap_eV": {"r²SCAN": 4.87, "HSE06": 6.164, "dielectric-dependent hybrid": 6.72, "that hybrid with spin–orbit coupling": 6.715}, "structure_before_relaxing_A": {"symbols": ["O", "O", "O", "O", "O", "O", "O", "O", "O", "O", "O", "O", "Al", "Y", "Y", "Al", "La", "La", "La", "La"], "cell": [[5.682, 0.0, 0.0], [0.0, 5.682, 0.0], [0.0, 0.0, 8.035]], "positions": [[1.27845, 1.56255, -0.200889], [4.11945, 1.27845, 0.200889], [1.56255, 4.40355, -0.200889], [4.40355, 4.11945, 0.200889], [0.28408, 0.0, 2.00875], [2.55692, 2.841, 2.00875], [1.27845, 1.56255, 4.218389], [4.11945, 1.27845, 3.816611], [1.56255, 4.40355, 4.218389], [4.40355, 4.11945, 3.816611], [-0.28408, 0.0, 6.02625], [3.12508, 2.841, 6.02625], [0.0, 0.0, 0.0], [2.841, 2.841, 0.0], [0.0, 0.0, 4.0175], [2.841, 2.841, 4.0175], [2.841, 0.0, 2.00875], [0.0, 2.841, 2.00875], [2.841, 0.0, 6.02625], [0.0, 2.841, 6.02625]]}, "structure_after_relaxing_A": {"symbols": ["O", "O", "O", "O", "O", "O", "O", "O", "O", "O", "O", "O", "Al", "Y", "Y", "Al", "La", "La", "La", "La"], "cell": [[5.682, 0.0, 0.0], [0.0, 5.682, 0.0], [0.118556, 0.0, 8.086166]], "positions": [[1.193443, 1.559002, 7.672832], [4.166376, 1.106721, 0.404874], [1.63418, 4.575279, 7.681292], [4.607113, 4.122998, 0.413333], [0.559609, 0.141119, 1.871269], [2.340669, 2.982119, 2.171814], [1.384654, 1.734279, 4.447956], [3.975165, 1.281998, 3.629749], [1.825391, 4.400002, 4.456416], [4.415902, 3.947721, 3.638209], [5.240947, -0.141119, 6.214897], [3.459887, 2.699881, 5.914352], [-0.0, 0.0, -0.0], [2.841, 2.841, 0.0], [0.059278, 0.0, 4.043083], [2.900278, 2.841, 4.043083], [2.93292, -0.202422, 2.039759], [-0.032642, 2.638578, 2.003324], [2.867636, 0.202422, 6.046407], [0.151198, 3.043422, 6.082842]]}}], "superlattice": {"thicknesses_A": {"LaAl₀.₅Y₀.₅O₃": 22.2, "SrHfO₃": 26.9}, "atoms_held": [1, 3, 6, 8, 11, 14, 17, 20, 23, 26, 29, 31, 34, 36, 39, 42, 45, 48, 51, 53, 56, 59, 63, 66, 70, 73, 76, 79, 82, 85, 89, 92, 95, 98, 102, 105, 108, 111, 115, 118], "structure_before_relaxing_A": {"symbols": ["O", "O", "O", "O", "O", "O", "O", "O", "O", "O", "O", "O", "O", "O", "O", "O", "O", "O", "O", "O", "O", "O", "O", "O", "O", "O", "O", "O", "O", "O", "O", "O", "O", "Al", "Al", "Al", "Y", "Y", "Y", "Y", "Y", "Al", "Al", "Al", "La", "La", "La", "La", "La", "La", "La", "La", "La", "La", "La", "O", "O", "O", "O", "O", "O", "O", "O", "O", "O", "O", "O", "O", "O", "O", "O", "O", "O", "O", "O", "O", "O", "O", "O", "O", "O", "O", "O", "O", "O", "O", "O", "O", "O", "O", "O", "O", "O", "O", "Hf", "Hf", "Hf", "Hf", "Hf", "Hf", "Hf", "Hf", "Hf", "Hf", "Hf", "Hf", "Hf", "Sr", "Sr", "Sr", "Sr", "Sr", "Sr", "Sr", "Sr", "Sr", "Sr", "Sr", "Sr", "Sr"], "cell": [[5.682, 0.0, 0.0], [0.0, 5.682, 0.0], [0.326029, 0.0, 49.109081]], "positions": [[1.400916, 1.559002, 48.695747], [1.193443, 1.559002, 7.672832], [1.311999, 1.559002, 15.758998], [4.284932, 1.106721, 8.49104], [4.403488, 1.106721, 16.577206], [1.841653, 4.575279, 48.704207], [1.63418, 4.575279, 7.681292], [1.752736, 4.575279, 15.767458], [4.725669, 4.122998, 8.499499], [4.844225, 4.122998, 16.585665], [0.559609, 0.141119, 1.871269], [0.678165, 0.141119, 9.957435], [0.796721, 0.141119, 18.043601], [2.340669, 2.982119, 2.171814], [2.459225, 2.982119, 10.25798], [2.577781, 2.982119, 18.344146], [1.384654, 1.734279, 4.447956], [1.50321, 1.734279, 12.534122], [1.621766, 1.734279, 20.620288], [3.975165, 1.281998, 3.629749], [4.093721, 1.281998, 11.715915], [4.212277, 1.281998, 19.802081], [1.825391, 4.400002, 4.456416], [1.943947, 4.400002, 12.542582], [2.062503, 4.400002, 20.628748], [4.415902, 3.947721, 3.638209], [4.534458, 3.947721, 11.724375], [4.653014, 3.947721, 19.810541], [5.240947, 5.540881, 6.214897], [5.359503, 5.540881, 14.301063], [3.459887, 2.699881, 5.914352], [3.578443, 2.699881, 14.000518], [3.696999, 2.699881, 22.086684], [0.0, 0.0, 0.0], [0.118556, 0.0, 8.086166], [0.237112, 0.0, 16.172332], [2.959556, 2.841, 8.086166], [3.078112, 2.841, 16.172332], [0.059278, 0.0, 4.043083], [0.177834, 0.0, 12.129249], [0.29639, 0.0, 20.215415], [2.900278, 2.841, 4.043083], [3.018834, 2.841, 12.129249], [3.13739, 2.841, 20.215415], [2.93292, 5.479578, 2.039759], [3.051476, 5.479578, 10.125925], [3.170032, 5.479578, 18.212091], [5.649358, 2.638578, 2.003324], [0.085914, 2.638578, 10.08949], [0.20447, 2.638578, 18.175656], [2.867636, 0.202422, 6.046407], [2.986192, 0.202422, 14.132573], [0.151198, 3.043422, 6.082842], [0.269754, 3.043422, 14.169008], [0.38831, 3.043422, 22.255174], [1.497049, 1.670193, 24.038216], [1.497049, 1.670193, 32.306562], [1.497049, 1.670193, 40.574908], [4.338049, 1.170807, 24.569871], [4.338049, 1.170807, 32.838217], [4.338049, 1.170807, 41.106563], [4.01202, 1.170807, 0.265828], [1.996009, 4.511193, 24.038216], [1.996009, 4.511193, 32.306562], [1.996009, 4.511193, 40.574908], [4.837009, 4.011807, 24.569871], [4.837009, 4.011807, 32.838217], [4.837009, 4.011807, 41.106563], [4.51098, 4.011807, 0.265828], [0.672718, 0.077233, 26.37113], [0.672718, 0.077233, 34.639476], [0.672718, 0.077233, 42.907822], [2.82034, 2.918233, 26.37113], [2.82034, 2.918233, 34.639476], [2.82034, 2.918233, 42.907822], [1.497049, 1.670193, 28.704044], [1.497049, 1.670193, 36.97239], [1.497049, 1.670193, 45.240736], [4.338049, 1.170807, 28.172389], [4.338049, 1.170807, 36.440735], [4.338049, 1.170807, 44.709081], [1.996009, 4.511193, 28.704044], [1.996009, 4.511193, 36.97239], [1.996009, 4.511193, 45.240736], [4.837009, 4.011807, 28.172389], [4.837009, 4.011807, 36.440735], [4.837009, 4.011807, 44.709081], [5.66134, 5.604767, 22.236957], [5.66134, 5.604767, 30.505303], [5.66134, 5.604767, 38.773649], [5.66134, 5.604767, 47.041995], [3.513718, 2.763767, 30.505303], [3.513718, 2.763767, 38.773649], [3.513718, 2.763767, 47.041995], [0.326029, 0.0, 24.304043], [0.326029, 0.0, 32.572389], [0.326029, 0.0, 40.840735], [3.167029, 2.841, 24.304043], [3.167029, 2.841, 32.572389], [3.167029, 2.841, 40.840735], [2.841, 2.841, -0.0], [0.326029, 0.0, 28.438216], [0.326029, 0.0, 36.706562], [0.326029, 0.0, 44.974908], [3.167029, 2.841, 28.438216], [3.167029, 2.841, 36.706562], [3.167029, 2.841, 44.974908], [3.187787, 5.532798, 26.37113], [3.187787, 5.532798, 34.639476], [3.187787, 5.532798, 42.907822], [0.305271, 2.691798, 26.37113], [0.305271, 2.691798, 34.639476], [0.305271, 2.691798, 42.907822], [3.146271, 0.149202, 22.236957], [3.146271, 0.149202, 30.505303], [3.146271, 0.149202, 38.773649], [3.146271, 0.149202, 47.041995], [0.346787, 2.990202, 30.505303], [0.346787, 2.990202, 38.773649], [0.346787, 2.990202, 47.041995]]}, "structure_after_relaxing_A": {"symbols": ["O", "O", "O", "O", "O", "O", "O", "O", "O", "O", "O", "O", "O", "O", "O", "O", "O", "O", "O", "O", "O", "O", "O", "O", "O", "O", "O", "O", "O", "O", "O", "O", "O", "Al", "Al", "Al", "Y", "Y", "Y", "Y", "Y", "Al", "Al", "Al", "La", "La", "La", "La", "La", "La", "La", "La", "La", "La", "La", "O", "O", "O", "O", "O", "O", "O", "O", "O", "O", "O", "O", "O", "O", "O", "O", "O", "O", "O", "O", "O", "O", "O", "O", "O", "O", "O", "O", "O", "O", "O", "O", "O", "O", "O", "O", "O", "O", "O", "Hf", "Hf", "Hf", "Hf", "Hf", "Hf", "Hf", "Hf", "Hf", "Hf", "Hf", "Hf", "Hf", "Sr", "Sr", "Sr", "Sr", "Sr", "Sr", "Sr", "Sr", "Sr", "Sr", "Sr", "Sr", "Sr"], "cell": [[5.682, 0.0, 0.0], [0.0, 5.682, 0.0], [0.326029, 0.0, 49.109081]], "positions": [[1.619803, 1.474511, 48.876264], [1.193443, 1.559002, 7.672832], [1.308449, 1.563891, 15.750121], [4.284932, 1.106721, 8.49104], [4.400132, 1.10555, 16.583312], [1.810137, 4.385846, 48.88568], [1.63418, 4.575279, 7.681292], [1.75267, 4.578906, 15.762049], [4.725669, 4.122998, 8.499499], [4.844791, 4.127167, 16.594587], [0.462199, 0.076224, 1.84371], [0.678165, 0.141119, 9.957435], [0.798408, 0.14708, 18.029193], [2.40951, 2.939882, 2.057257], [2.459225, 2.982119, 10.25798], [2.586671, 2.963841, 18.323107], [1.36197, 1.763782, 4.379529], [1.50321, 1.734279, 12.534122], [1.595987, 1.742791, 20.590979], [3.942177, 1.26937, 3.599116], [4.093721, 1.281998, 11.715915], [4.216478, 1.315921, 19.839334], [1.83952, 4.415162, 4.369112], [1.943947, 4.400002, 12.542582], [1.995651, 4.337523, 20.568029], [4.425573, 3.928428, 3.59233], [4.534458, 3.947721, 11.724375], [4.626832, 3.946414, 19.853411], [5.238568, 5.536593, 6.193184], [5.359503, 5.540881, 14.301063], [3.447328, 2.701803, 5.891254], [3.578443, 2.699881, 14.000518], [3.64006, 2.755829, 22.23779], [0.054107, -0.006751, -0.047059], [0.118556, 0.0, 8.086166], [0.236193, 0.004895, 16.170215], [2.959556, 2.841, 8.086166], [3.078864, 2.844187, 16.170012], [0.034682, 0.011623, 4.004033], [0.177834, 0.0, 12.129249], [0.305804, -0.001938, 20.189007], [2.912216, 2.842417, 3.999001], [3.018834, 2.841, 12.129249], [3.09838, 2.842789, 20.202894], [2.891018, 5.52746, 1.951423], [3.051476, 5.479578, 10.125925], [3.168581, 5.491215, 18.229476], [5.657836, 2.704814, 1.918736], [0.085914, 2.638578, 10.08949], [0.204857, 2.651336, 18.186164], [2.856841, 0.201112, 6.014826], [2.986192, 0.202422, 14.132573], [0.149979, 3.044372, 6.060971], [0.269754, 3.043422, 14.169008], [0.368362, 3.024681, 22.16768], [1.474353, 1.689543, 23.946494], [1.497049, 1.670193, 32.306562], [1.49306, 1.673283, 40.600413], [4.340343, 1.17485, 24.634029], [4.338049, 1.170807, 32.838217], [4.327779, 1.158014, 41.117119], [4.231613, 1.283157, 0.321949], [1.970957, 4.483425, 23.996698], [1.996009, 4.511193, 32.306562], [2.0039, 4.5151, 40.601709], [4.841656, 4.000242, 24.629007], [4.837009, 4.011807, 32.838217], [4.84982, 3.996608, 41.117104], [4.409006, 4.201271, 0.322839], [0.71351, 0.0903, 26.389161], [0.672718, 0.077233, 34.639476], [0.646895, 0.071452, 42.958816], [2.797836, 2.912017, 26.36538], [2.82034, 2.918233, 34.639476], [2.847852, 2.909093, 42.938244], [1.50221, 1.665032, 28.72413], [1.497049, 1.670193, 36.97239], [1.486115, 1.683374, 45.276792], [4.351236, 1.178396, 28.168463], [4.338049, 1.170807, 36.440735], [4.322421, 1.143173, 44.794955], [1.992126, 4.502953, 28.71703], [1.996009, 4.511193, 36.97239], [2.014042, 4.514206, 45.279942], [4.824782, 4.024922, 28.160604], [4.837009, 4.011807, 36.440735], [4.854971, 3.993603, 44.793781], [5.569402, 5.5128, 22.347794], [5.657166, 5.601321, 30.507798], [5.66134, 5.604767, 38.773649], [5.707962, 5.622483, 47.169146], [3.518783, 2.762617, 30.503389], [3.513718, 2.763767, 38.773649], [3.51592, 2.781112, 47.078639], [0.315982, 0.000393, 24.339371], [0.326029, 0.0, 32.572389], [0.32626, -0.001945, 40.876254], [3.190785, 2.839951, 24.275743], [3.167029, 2.841, 32.572389], [3.17196, 2.839613, 40.852121], [2.814377, 2.823748, -0.028352], [0.33156, -0.002466, 28.451425], [0.326029, 0.0, 36.706562], [0.326443, -0.006012, 45.087368], [3.163822, 2.83491, 28.433588], [3.167029, 2.841, 36.706562], [3.169281, 2.829538, 45.001043], [3.201226, 5.510142, 26.397649], [3.187787, 5.532798, 34.639476], [3.184635, 5.539153, 42.952208], [0.302856, 2.681422, 26.398385], [0.305271, 2.691798, 34.639476], [0.311177, 2.693352, 42.953759], [3.115756, 0.178869, 22.169828], [3.146657, 0.149042, 30.513102], [3.146271, 0.149202, 38.773649], [3.160079, 0.084242, 47.121501], [0.346748, 2.989557, 30.515055], [0.346787, 2.990202, 38.773649], [0.351471, 2.958688, 47.122546]]}}, "run_times": ["r²SCAN relaxation of a strained layer in the DFT code, 4 runs (20 atoms): 30 to 107 s each on 16 vCPUs (AMD EPYC).", "r²SCAN bands and permittivity of a strained layer in the DFT code, 2 runs (20 atoms): 69 to 86 s each on 16 vCPUs (AMD EPYC).", "r²SCAN, HSE06, dielectric-dependent hybrid and spin–orbit levels of a strained layer in the DFT code, 2 runs (20 atoms): 128 to 148 s each on 16 vCPUs (AMD EPYC).", "r²SCAN relaxation of the superlattice (120 atoms): 416 s on 16 vCPUs (Intel Xeon)."]}